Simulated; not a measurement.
{"formula": "BaAl4O7", "space_group": "Pmn2_1", "property": "orbital make-up of the electronic states", "method": {"name": "r²SCAN, with Löwdin's projections of the states", "program": "our DFT code", "known_error": "In our tests on 61 crystals, our DFT code and VASP agreed within 0.05 eV on a centre and 1 point on a share nine times in ten, but another choice of orbitals often changes a share by 10 to 60% of itself, and typically moves a centre by 0.1 eV, or by 0.3 for an early metal's d and 0.7 for a metal's p."}, "notes": ["Our DFT code projects the states on free atoms' orbitals, made orthogonal by Löwdin's method, and our own script averages over energy, so counts and shares are approximate.", "A shell's centre is the mean energy of the middle 80% of its filled states, over all its element's atoms, and its marks are the means around their 10% and 90% points. Its count includes its share of the bonds, so a formally empty shell has one too.", "What a shell has below the lowest energy that is counted, as in the 2s bands of N, O and F, is left out, so its count can be short.", "Energies are from the valence-band top, and states are counted down to −12 eV, or −17 for Ba 5p. A shell may have gaps between its marks, so its centre is a mean and needn't be a level. Weight in a distant band can pull a mark far out, and the centre too.", "The shares of the highest filled and the lowest empty state are means over any states that are degenerate with them. Those within 0.3 eV can differ, since a flatter band nearby can outweigh that state.", "The empty d shell of Ba is projected on for the shares, and not for the counts.", "The d shell of Ba is wide enough to take in part of the neighbours' states, so its weight in the filled states can be too high.", "These states are calculated without spin–orbit coupling, which would split Ba 5p.", "The remaining notes are on the crystal's structure and ground state.", "The gap in r²SCAN is typically 20 to 30% too narrow, by our tests."], "caution": "Some of these results are doubtful; see the notes after them.", "values": {"filled_shells": {"Ba 5p": {"electrons_per_atom": 5.9, "centre_eV": -10.37, "lower_mark_eV": -10.5, "upper_mark_eV": -10.2}, "Al 3p": {"electrons_per_atom": 0.7, "centre_eV": -3.03, "lower_mark_eV": -5.0, "upper_mark_eV": -1.2}, "O 2p": {"electrons_per_atom": 5.2, "centre_eV": -2.0, "lower_mark_eV": -4.6, "upper_mark_eV": -0.4}}, "shares_within_0.3_eV_of_the_valence_band_top_percent": {"O 2p": 96, "Al 3p": 1, "Ba 5d": 1, "the rest": 2}, "shares_within_0.3_eV_of_the_conduction_band_bottom_percent": {"O 2p": 3, "Al 3p": 3, "Ba 5d": 2, "the rest": 92}, "shares_of_the_highest_filled_state_percent": {"O 2p": 96, "Al 3p": 1, "Ba 5d": 1, "the rest": 2}, "shares_of_the_lowest_empty_state_percent": {"Ba 5d": 2, "O 2p": 1, "Al 3p": 1, "the rest": 96}}, "structure": {"cell": {"a": 12.823, "b": 5.151, "c": 4.902}, "sites": [["Ba", "2a", 0, 0.1774, 0], ["Al", "4b", 0.1188, 0.6794, 0.4802], ["Al", "4b", 0.2495, 0.1781, 0.4708], ["O", "2a", 0, 0.7966, 0.3668], ["O", "4b", 0.1324, 0.735, 0.8288], ["O", "4b", 0.1365, 0.3515, 0.4076], ["O", "4b", 0.2232, 0.8641, 0.3259]], "relaxed_in": "r²SCAN", "starting_structure": "a calculated one from the Alexandria database"}, "ground_state": {"method": "r²SCAN", "program": "our DFT code", "energy_above_hull_meV_per_atom": 38, "magnetic_order": "none"}, "notes_on_the_results": {"notes": ["The highest energy at which Ba 5p holds most of the states is −10.23 eV, and the next band begins 4.65 eV above that.", "The rest of the states lies in shells that aren't named, such as most elements' outer s, or in no orbital, as between the atoms. At the conduction-band bottom it is so large that the named shells are a poor description. Most metals' empty p shells aren't projected on, so their neighbours' counts and shares take in part of that weight.", "The remaining notes are on the crystal's structure and ground state.", "Another structure of this formula, one built by analogy with a form of SrAl₄O₇, in space group C2/c, lies 21 meV per atom below the crystal."]}, "run_times": {"this_property": ["Our DFT code, r²SCAN single point with density of states, 2 runs (24 atoms, 75 k-points, 660-point k-mesh for the density of states): 40 to 42 s each on 16 vCPUs (AMD EPYC).", "Of these, the runs added for the analysis of the shells (methods run: r²SCAN) used 11 vCPU-minutes.", "Of these, the runs added for the analysis of the band edges (methods run: r²SCAN) used 11 vCPU-minutes.", "A calculation may also rest on runs that weren't added for it."]}}